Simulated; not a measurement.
{"formula": "WMoF6", "space_group": "R-3", "property": "phonon spectrum", "method": {"name": "harmonic phonons by finite displacements in r²SCAN+U", "program": "The DFT code for the forces and phonopy 4.13 for the interpolation, with our own scripts for the force constants and sums", "known_error": "In our tests of r²SCAN on magnetic insulators, mostly with a U, the highest optical frequency at Γ, without any longitudinal shift, was typically 1% from the measured one and at worst 35% (17 crystals), and the entropy, which lacks the spins' part, up to 22% too low (4)."}, "notes": ["The force constants are from frozen waves at 4 distinct wavevectors, on a superlattice that is at least 10 Å across.", "The LO–TO splitting is from Born charges and ε∞ found by perturbation theory with PBEsol+U, on the crystal as relaxed in PBEsol+U, with a U of 4.38 eV on Mo and 6.2 eV on W, so the longitudinal modes and the highest frequency are less sure than the rest.", "The optical frequencies at Γ are without the shift of the longitudinal modes.", "The sums over the modes are given whether or not the crystal survives to each temperature, and leave out anharmonicity, thermal expansion and the spins' part.", "The forces are those of its calculated ferrimagnetic order at 0 K.", "An instability between the calculated wavevectors could be missed, as could a weak one to a uniform strain.", "The Debye temperature is that of a Debye spectrum with the same mean frequency, and can lie far from the usual one, which rests on the sound waves.", "The dispersion's lines are in the reciprocal axes of the conventional cell, and run from Γ up to the wave that doubles the primitive cell. A point with * is interpolated, which is least sure for the lowest branches, and can make a real mode imaginary. At ζ = 0 the longitudinal modes have their shift for that direction.", "Wavevectors q are in the reciprocal axes of the conventional cell.", "The values leave out spin–orbit coupling.", "The remaining notes are on the crystal's structure and ground state.", "The gap in r²SCAN+U may be too narrow, but a U on Mo or W can also open a gap in a crystal that is really a metal.", "The magnetic orders were compared without spin–orbit coupling, which is strong on W, and can change which is lowest.", "r²SCAN+U can choose the wrong magnetic order, or give one to a crystal that really has none."], "structure": {"cell": {"a": 5.159, "c": 14.804}, "sites": [["W", "3a", 0, 0, 0], ["Mo", "3b", 0, 0, 0.5], ["F", "18f", -0.0006, 0.3571, 0.2493]], "relaxed_in": "r²SCAN+U (U = 3 eV on W and 2.7 eV on Mo)", "starting_structure": "a calculated one from the Alexandria database"}, "values": {"has_imaginary_modes": false, "highest_frequency_cm-1": 629, "optical_frequencies_at_gamma_cm-1": [117, 117, 170, 170, 182, 188, 188, 188, 215, 248, 252, 252, 333, 333, 339, 477, 477, 483, 532, 532, 617], "highest_longitudinal_frequency_at_gamma_cm-1": 625, "frequencies_at_zone_boundary_cm-1": {"q = (0, 1/2, 1)": [61, 64, 87, 92, 100, 137, 140, 152, 159, 197, 224, 232, 236, 239, 264, 339, 347, 379, 477, 479, 482, 532, 591, 605], "q = (1/2, 0, 1/2)": [81, 89, 95, 100, 104, 112, 147, 150, 179, 182, 205, 205, 278, 287, 301, 311, 312, 338, 500, 503, 517, 518, 597, 613], "q = (0, 0, 3/2)": [85, 85, 95, 95, 108, 120, 166, 166, 166, 166, 192, 197, 291, 291, 301, 311, 311, 324, 500, 500, 517, 517, 611, 629]}, "dispersion_cm-1": {"(ζ, 0, 0)": {"ζ = 0": [0, 0, 0, 117, 117, 170, 173, 182, 188, 188, 189, 215, 248, 252, 252, 333, 339, 339, 477, 483, 532, 532, 602, 617], "ζ = 3/8*": [52, 58, 83, 109, 118, 132, 143, 161, 170, 195, 197, 214, 256, 275, 293, 315, 327, 349, 486, 495, 514, 529, 597, 615], "ζ = 3/4*": [55, 78, 95, 110, 117, 122, 145, 155, 168, 182, 206, 211, 250, 284, 295, 315, 324, 352, 481, 498, 516, 521, 605, 616], "ζ = 9/8*": [60, 62, 85, 109, 115, 144, 152, 156, 165, 183, 202, 204, 267, 271, 291, 316, 334, 335, 486, 491, 515, 528, 611, 624], "ζ = 3/2": [61, 64, 87, 92, 100, 137, 140, 152, 159, 197, 224, 232, 236, 239, 264, 339, 347, 379, 477, 479, 482, 532, 591, 605]}, "(ζ, ζ, 0)": {"ζ = 0": [0, 0, 0, 117, 117, 170, 173, 182, 188, 188, 189, 215, 248, 252, 252, 333, 339, 339, 477, 483, 532, 532, 602, 617], "ζ = 1/6*": [29, 55, 59, 114, 123, 139, 150, 172, 174, 192, 194, 214, 247, 276, 288, 320, 323, 349, 480, 492, 524, 529, 599, 616], "ζ = 1/4*": [46, 84, 89, 106, 116, 118, 139, 160, 166, 196, 201, 218, 244, 288, 292, 308, 329, 355, 481, 500, 516, 518, 599, 612], "ζ = 1/3*": [62, 85, 90, 104, 112, 117, 136, 152, 159, 196, 212, 223, 244, 270, 277, 320, 346, 361, 481, 495, 500, 521, 599, 605], "ζ = 1/2": [61, 64, 87, 92, 100, 137, 140, 152, 159, 197, 224, 232, 236, 239, 264, 339, 347, 379, 477, 479, 482, 532, 591, 605]}, "(0, 0, ζ)": {"ζ = 0": [0, 0, 0, 117, 117, 170, 170, 182, 188, 188, 189, 222, 248, 252, 252, 333, 333, 339, 477, 477, 532, 532, 617, 625], "ζ = 3/8*": [24, 24, 29, 118, 118, 167, 167, 175, 185, 185, 191, 215, 257, 257, 258, 331, 331, 338, 479, 479, 531, 531, 616, 626], "ζ = 3/4*": [48, 48, 58, 116, 116, 160, 162, 162, 179, 179, 193, 205, 269, 269, 275, 326, 326, 335, 485, 485, 528, 528, 613, 627], "ζ = 9/8*": [69, 69, 86, 108, 108, 140, 161, 161, 172, 172, 193, 199, 283, 283, 292, 317, 317, 329, 493, 493, 522, 522, 612, 629], "ζ = 3/2": [85, 85, 95, 95, 108, 120, 166, 166, 166, 166, 192, 197, 291, 291, 301, 311, 311, 324, 500, 500, 517, 517, 611, 629]}}, "density_of_states": {"bin_width_cm-1": 40, "percent_of_modes": [1, 7, 12, 13, 10, 8, 9, 6, 9, 1, 0, 1, 11, 4, 2, 6]}, "mean_frequency_cm-1": 278, "mean_frequency_by_element_cm-1": {"W": 160, "Mo": 233, "F": 305}, "debye_temperature_of_the_mean_frequency_K": 533, "widest_gap_cm-1": 98, "branch_groups": [{"branches": 18, "range_cm-1": [0, 379], "kinetic_energy_percent": {"F": 69, "W": 16, "Mo": 15}}, {"branches": 4, "range_cm-1": [477, 535], "kinetic_energy_percent": {"F": 91}}, {"branches": 2, "range_cm-1": [591, 629], "kinetic_energy_percent": {"F": 95}}], "zero_point_energy_meV_per_atom": 51.7, "vibrational_free_energy_meV_per_atom": {"50 K": 51, "100 K": 49, "200 K": 35, "298 K": 13, "600 K": -93, "1000 K": -291}, "vibrational_entropy_J_per_K_mol_atoms": {"50 K": 2.4, "100 K": 7.7, "200 K": 17.6, "298 K": 25.4, "600 K": 41.1, "1000 K": 53.5}, "isochoric_heat_capacity_J_per_K_mol_atoms": {"50 K": 4.7, "100 K": 10.8, "200 K": 17.7, "298 K": 20.9, "600 K": 23.7, "1000 K": 24.5}, "isochoric_specific_heat_at_298_K_J_per_g_K": 0.424, "mean_on_site_force_constant_N_per_m": {"W": 446, "Mo": 426, "F": 137}, "rms_displacement_along_one_axis_at_298_K_Å": {"W": 0.084, "Mo": 0.085, "F": 0.126}, "rms_displacement_along_one_axis_at_0_K_Å": {"W": 0.031, "Mo": 0.035, "F": 0.066}, "rms_displacement_by_axis_at_298_K_Å": {"W": {"c": 0.078, "perpendicular to c": 0.087}, "Mo": {"c": 0.079, "perpendicular to c": 0.088}, "F": {"c": 0.131, "perpendicular to c": 0.123}}}, "ground_state": {"method": "r²SCAN+U", "program": "dft", "energy_above_hull_meV_per_atom": 0, "magnetic_order": "ferrimagnetic"}, "notes_on_the_results": {"notes": ["The zone's boundary is listed only where a wave doubles the cell. The softest mode there has 55% of its kinetic energy on W, 24% on Mo and 21% on F."]}, "run_times": {"this_property": ["r²SCAN+U single point, 11 runs (8 atoms, 128 k-points, spin-polarised): 11 to 27 s each on 4 vCPUs (AMD EPYC), summing to 4.5 min.", "r²SCAN+U single point, 32 runs (16 atoms, 64 k-points, spin-polarised): 14 to 20 s each on 16 vCPUs (AMD EPYC), summing to 8.7 min.", "PBEsol+U single point, 2 runs (8 atoms, spin-polarised): 6 s (98 k-points) and 12 s (7×7×7 k-mesh) on 4 vCPUs (AMD EPYC).", "PBEsol+U relaxation (8 atoms, 98 k-points, spin-polarised, 7 steps): 14 s on 4 vCPUs (AMD EPYC).", "PBEsol+U single point with band energies, 2 runs (8 atoms, 7×7×7 k-mesh, spin-polarised): 13 s (bands at 13 k-points) and 20 s (bands at 92 k-points) on 4 vCPUs (AMD EPYC).", "PBEsol+U DFPT permittivity and Born charges with their ground state (8 atoms, 98 k-points, further k-points of its own for the field's response, spin-polarised): 13 s on 16 vCPUs (AMD EPYC).", "phonopy, phonon spectrum and thermal properties from given force constants (8 atoms): 3 s on 4 vCPUs (AMD EPYC).", "phonopy, phonon density of states from given force constants (8 atoms): 2 s on 4 vCPUs (AMD EPYC).", "phonopy, phonon dispersion from given force constants (8 atoms): 1 s on 4 vCPUs (AMD EPYC).", "Together these used 2.7 vCPU-hours."]}}